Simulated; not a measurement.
{"formula": "C11H18EuI2N4O3", "space_group": "P-1", "property": "electric field gradients and quadrupole couplings", "method": {"name": "r²SCAN+rVV10", "program": "dft", "known_error": "In our tests on 74 crystals, none a known magnet or with a U, 83 quadrupole couplings lay typically 10% from the measured ones, but small ones can be far off, and in four salts with nearly degenerate d orbitals Fe's Mössbauer splittings were mostly 1.6 to 3 times too large."}, "notes": ["The gradients are for atoms at rest. Vzz is the tensor's principal value of largest size. A coupling is the size of eQVzz/h, for the isotope's tabulated quadrupole moment Q (Stone, IAEA, INDC(NDS)-0833, 2021). A site's number counts its element's sites in the structure's order.", "Spin–orbit coupling is left out, which can move the gradients at and beside Eu and I. In our tests it moved some heavy elements' by next to nothing, and Bi's in Bi₂Se₃ by over half.", "We haven't compared a gradient at Eu with measurement, so the known error doesn't cover it.", "The gradients are those of the magnetic state, whose order, uneven filling of the orbitals or slight distortion can give a site a gradient or an asymmetry that the structure's symmetry forbids. Where it makes a site's atoms differ, the largest is given. An NQR line leaves out the hyperfine field of that order, which would split it.", "Our tests had no ²H, and no ¹⁴N in a molecule. Where water or a CH₃, NH₃ or NH₄ group turns, a measured coupling is an average, and can be far smaller.", "The remaining notes are on the crystal's structure and ground state.", "r²SCAN can make the volume of a compound of divalent Eu 5% too small.", "r²SCAN puts europium's filled 4f states too high, so the real gap may be much wider than r²SCAN's.", "r²SCAN+rVV10 can choose the wrong magnetic order, or give one to a crystal that really has none."], "caution": "Some of these results are doubtful; see the notes after them.", "structure": {"cell": {"a": 8.471, "b": 9.187, "c": 11.452, "alpha": 92.42, "beta": 94.61, "gamma": 95.23}, "sites": [["N", "2i", 0.0217, 0.058, 0.3532], ["N", "2i", 0.0674, 0.8774, 0.1086], ["N", "2i", 0.1382, 0.1583, 0.5395], ["N", "2i", 0.1572, 0.9318, 0.9216], ["H", "2i", 0.0062, 0.6278, 0.3468], ["H", "2i", 0.0521, 0.4711, 0.1926], ["H", "2i", 0.0861, 0.166, 0.2068], ["H", "2i", 0.1151, 0.6039, 0.7358], ["H", "2i", 0.1434, 0.5073, 0.8673], ["H", "2i", 0.1847, 0.7299, 0.2052], ["H", "2i", 0.2613, 0.3638, 0.3228], ["H", "2i", 0.2868, 0.3495, 0.5419], ["H", "2i", 0.318, 0.8914, 0.6257], ["H", "2i", 0.339, 0.819, 0.8655], ["H", "2i", 0.3664, 0.6772, 0.0465], ["H", "2i", 0.4164, 0.4629, 0.8304], ["H", "2i", 0.3965, 0.5425, 0.2265], ["H", "2i", 0.4374, 0.5021, 0.6802], ["H", "2i", 0.4098, 0.0046, 0.3527], ["H", "2i", 0.4413, 0.9853, 0.201], ["H", "2i", 0.4552, 0.1625, 0.2707], ["H", "2i", 0.5019, 0.2552, 0.6626], ["Eu", "2i", 0.1797, 0.1376, 0.768], ["C", "2i", 0.0433, 0.0584, 0.471], ["C", "2i", 0.0606, 0.9486, 0.0082], ["C", "2i", 0.0689, 0.5131, 0.7859], ["C", "2i", 0.1008, 0.1665, 0.3018], ["C", "2i", 0.1778, 0.7835, 0.1224], ["C", "2i", 0.1988, 0.2759, 0.3655], ["C", "2i", 0.2137, 0.2671, 0.4862], ["C", "2i", 0.2631, 0.8337, 0.9361], ["C", "2i", 0.2785, 0.755, 0.0364], ["C", "2i", 0.4754, 0.4355, 0.7526], ["C", "2i", 0.478, 0.0489, 0.2828], ["O", "2i", 0.0732, 0.377, 0.7204], ["O", "2i", 0.3553, 0.9619, 0.6913], ["O", "2i", 0.4345, 0.2824, 0.7237], ["I", "2i", 0.2726, 0.6942, 0.4748], ["I", "2i", 0.2967, 0.2975, 0.0277]], "relaxed_in": "r²SCAN+rVV10", "starting_structure": "a measured one from the Crystallography Open Database"}, "values": {"sites": {"N1": {"Vzz_1e21_V_per_m2": -7.93, "asymmetry": 0.13, "isotope": "14N", "quadrupole_coupling_size_MHz": 3.92, "highest_NQR_line_MHz": 3.06}, "N2": {"Vzz_1e21_V_per_m2": -8.13, "asymmetry": 0.12, "isotope": "14N", "quadrupole_coupling_size_MHz": 4.02, "highest_NQR_line_MHz": 3.13}, "N3": {"Vzz_1e21_V_per_m2": -8.03, "asymmetry": 0.12, "isotope": "14N", "quadrupole_coupling_size_MHz": 3.97, "highest_NQR_line_MHz": 3.09}, "N4": {"Vzz_1e21_V_per_m2": -8.04, "asymmetry": 0.11, "isotope": "14N", "quadrupole_coupling_size_MHz": 3.98, "highest_NQR_line_MHz": 3.09}, "H1": {"Vzz_1e21_V_per_m2": 3.67, "asymmetry": 0.15, "isotope": "2H", "quadrupole_coupling_size_MHz": 0.253, "highest_NQR_line_MHz": 0.2}, "H2": {"Vzz_1e21_V_per_m2": 2.67, "asymmetry": 0.09, "isotope": "2H", "quadrupole_coupling_size_MHz": 0.185, "highest_NQR_line_MHz": 0.143}, "H3": {"Vzz_1e21_V_per_m2": 2.74, "asymmetry": 0.05, "isotope": "2H", "quadrupole_coupling_size_MHz": 0.189, "highest_NQR_line_MHz": 0.144}, "H4": {"Vzz_1e21_V_per_m2": 2.68, "asymmetry": 0.08, "isotope": "2H", "quadrupole_coupling_size_MHz": 0.185, "highest_NQR_line_MHz": 0.143}, "H5": {"Vzz_1e21_V_per_m2": 2.69, "asymmetry": 0.09, "isotope": "2H", "quadrupole_coupling_size_MHz": 0.186, "highest_NQR_line_MHz": 0.144}, "H6": {"Vzz_1e21_V_per_m2": 2.72, "asymmetry": 0.07, "isotope": "2H", "quadrupole_coupling_size_MHz": 0.188, "highest_NQR_line_MHz": 0.144}, "H7": {"Vzz_1e21_V_per_m2": 2.9, "asymmetry": 0.05, "isotope": "2H", "quadrupole_coupling_size_MHz": 0.2, "highest_NQR_line_MHz": 0.153}, "H8": {"Vzz_1e21_V_per_m2": 2.79, "asymmetry": 0.05, "isotope": "2H", "quadrupole_coupling_size_MHz": 0.193, "highest_NQR_line_MHz": 0.147}, "H9": {"Vzz_1e21_V_per_m2": 3.43, "asymmetry": 0.17, "isotope": "2H", "quadrupole_coupling_size_MHz": 0.237, "highest_NQR_line_MHz": 0.188}, "H10": {"Vzz_1e21_V_per_m2": 2.79, "asymmetry": 0.05, "isotope": "2H", "quadrupole_coupling_size_MHz": 0.193, "highest_NQR_line_MHz": 0.147}, "H11": {"Vzz_1e21_V_per_m2": 2.82, "asymmetry": 0.07, "isotope": "2H", "quadrupole_coupling_size_MHz": 0.195, "highest_NQR_line_MHz": 0.149}, "H12": {"Vzz_1e21_V_per_m2": 2.72, "asymmetry": 0.09, "isotope": "2H", "quadrupole_coupling_size_MHz": 0.188, "highest_NQR_line_MHz": 0.145}, "H13": {"Vzz_1e21_V_per_m2": 2.75, "asymmetry": 0.09, "isotope": "2H", "quadrupole_coupling_size_MHz": 0.19, "highest_NQR_line_MHz": 0.147}, "H14": {"Vzz_1e21_V_per_m2": 2.64, "asymmetry": 0.1, "isotope": "2H", "quadrupole_coupling_size_MHz": 0.182, "highest_NQR_line_MHz": 0.141}, "H15": {"Vzz_1e21_V_per_m2": 2.66, "asymmetry": 0.09, "isotope": "2H", "quadrupole_coupling_size_MHz": 0.184, "highest_NQR_line_MHz": 0.142}, "H16": {"Vzz_1e21_V_per_m2": 2.75, "asymmetry": 0.1, "isotope": "2H", "quadrupole_coupling_size_MHz": 0.19, "highest_NQR_line_MHz": 0.147}, "H17": {"Vzz_1e21_V_per_m2": 2.71, "asymmetry": 0.1, "isotope": "2H", "quadrupole_coupling_size_MHz": 0.187, "highest_NQR_line_MHz": 0.145}, "H18": {"Vzz_1e21_V_per_m2": 3.68, "asymmetry": 0.14, "isotope": "2H", "quadrupole_coupling_size_MHz": 0.254, "highest_NQR_line_MHz": 0.2}, "Eu": {"Vzz_1e21_V_per_m2": -12.0, "asymmetry": 0.72, "isotope": "151Eu", "quadrupole_coupling_size_MHz": 262, "highest_NQR_line_MHz": 72.6}, "C1": {"Vzz_1e21_V_per_m2": 2.0, "asymmetry": 0.81}, "C2": {"Vzz_1e21_V_per_m2": 1.88, "asymmetry": 0.85}, "C3": {"Vzz_1e21_V_per_m2": 4.65, "asymmetry": 0.12}, "C4": {"Vzz_1e21_V_per_m2": 4.04, "asymmetry": 0.62}, "C5": {"Vzz_1e21_V_per_m2": 3.81, "asymmetry": 0.62}, "C6": {"Vzz_1e21_V_per_m2": 2.87, "asymmetry": 0.01}, "C7": {"Vzz_1e21_V_per_m2": 4.07, "asymmetry": 0.6}, "C8": {"Vzz_1e21_V_per_m2": 3.87, "asymmetry": 0.61}, "C9": {"Vzz_1e21_V_per_m2": 3.06, "asymmetry": 0.12}, "C10": {"Vzz_1e21_V_per_m2": 4.6, "asymmetry": 0.11}, "C11": {"Vzz_1e21_V_per_m2": 4.49, "asymmetry": 0.03}, "O1": {"Vzz_1e21_V_per_m2": -17.1, "asymmetry": 0.81, "isotope": "17O", "quadrupole_coupling_size_MHz": 10.6, "highest_NQR_line_MHz": 2.88}, "O2": {"Vzz_1e21_V_per_m2": -16.9, "asymmetry": 0.83, "isotope": "17O", "quadrupole_coupling_size_MHz": 10.4, "highest_NQR_line_MHz": 2.84}, "O3": {"Vzz_1e21_V_per_m2": -17.1, "asymmetry": 0.78, "isotope": "17O", "quadrupole_coupling_size_MHz": 10.6, "highest_NQR_line_MHz": 2.9}, "I1": {"Vzz_1e21_V_per_m2": -8.13, "asymmetry": 0.72, "Vzz_axis": "at 73° to the line to its nearest atom, an H", "isotope": "127I", "quadrupole_coupling_size_MHz": 135, "highest_NQR_line_MHz": 37.5}, "I2": {"Vzz_1e21_V_per_m2": 8.7, "asymmetry": 0.49, "Vzz_axis": "at 53° to the line to its nearest atom, an H", "isotope": "127I", "quadrupole_coupling_size_MHz": 145, "highest_NQR_line_MHz": 41.6}}}, "ground_state": {"method": "r²SCAN+rVV10", "program": "dft", "energy_above_hull_meV_per_atom": 198, "magnetic_order": "ferromagnetic", "kind_of_order_is_decided_in_this_method": false}, "notes_on_the_results": {"notes": ["By Löwdin's projections, I1's p orbital along the axis of Vzz holds 1.93 electrons, and the two across it 1.86 each on average; I2's p orbital along the axis of Vzz holds 1.82 electrons, and the two across it 1.90 each on average. These counts move charge from anions to cations, so they compare only between sites with like neighbours, and to about 0.03 electron. In our tests an imbalance of under 0.2 electron followed the gradient poorly.", "Where the asymmetry is near 1, Vzz's sign and axis say little.", "The remaining notes are on the crystal's structure and ground state.", "Its volume ends 5% smaller than in the measured structure from which it began. The calculation leaves out thermal and zero-point expansion.", "The magnetic order is undecided, since the lowest states are too close to rank with confidence.", "The ground state's band edges weren't searched for again with spin–orbit coupling, so its gap with that may be too wide."]}, "run_times": {"this_property": ["r²SCAN+rVV10 single point with electric field gradients, 2 runs (78 atoms, spin-polarised): 7.1 min (60 k-points) and 15 min (120 k-points) on 16 vCPUs (AMD EPYC).", "r²SCAN+rVV10 single point (78 atoms, 120 k-points, spin-polarised): 23 min on 16 vCPUs (AMD EPYC).", "Together these used 12 vCPU-hours."]}}